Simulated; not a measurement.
{"formula": "CuZn6Ga2", "space_group": "Immm", "property": "Bader charges", "method": {"name": "r²SCAN, with Bader's analysis of the density", "program": "our DFT code", "known_error": "In our tests on over 100 crystals, our DFT code's and VASP's mean charges of an element differed by 0.01 e in the median, and by about 0.3 e at most, in perchlorates, where our DFT code's match a calculation with all the electrons."}, "notes": ["A Bader charge is not an oxidation state: in a salt it's usually smaller, and in an alloy it also counts how the atoms share the space.", "Our own script averages the atoms' charges, and gives any maximum of the density on a bond between two like atoms of a non-metal or metalloid to those atoms.", "Electrons between the atoms, as in an electride, count as an atom's unless the density has a maximum there."], "values": {"mean_charges_e": {"Cu": -0.42, "Zn": 0.16, "Ga": -0.27}, "mean_basin_volumes_Å3": {"Cu": 14.9, "Zn": 16.2, "Ga": 18.4}}, "structure": {"cell": {"a": 4.107, "b": 5.899, "c": 12.312}, "sites": [["Cu", "2a", 0, 0, 0], ["Zn", "4h", 0, 0.2701, 0.5], ["Zn", "8l", 0, 0.2407, 0.1604], ["Ga", "4i", 0, 0, 0.3344]], "relaxed_in": "r²SCAN", "starting_structure": "a calculated one from the Alexandria database"}, "ground_state": {"method": "r²SCAN", "program": "our DFT code", "energy_above_hull_meV_per_atom": 92, "magnetic_order": "none"}, "run_times": {"this_property": ["Our DFT code, r²SCAN single point with Bader charges (9 atoms, 648 k-points): 79 s on 4 vCPUs (Intel Xeon)."]}}